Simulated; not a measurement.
{"formula": "Co2FeSi", "space_group": "Fm-3m", "property": "relaxed structure and ground state", "method": {"name": "HSEsol", "program": "dft", "in_general": "The crystal is relaxed with density functional theory in a plane-wave PAW code, using HSEsol, a hybrid of PBEsol with a quarter of exact exchange at short range, with spin. DFT starts from a learned potential's guess (PET-MAD or PET-OMat) where that lies near the starting structure, and from the starting structure too where the guess goes far. A few collinear magnetic orders are tried wherever a moment survives, and the relaxation keeps the starting symmetry unless such an order lowers it. All this is at 0 K, for perfectly ordered crystals, without zero-point energy, spin–orbit coupling, a Hubbard U or long-range dispersion forces. Here r²SCAN relaxes each crystal first and searches its magnetic orders. HSEsol then relaxes it again on a coarser k-mesh, and its energy is corrected to the usual mesh by the change that r²SCAN shows between the two. In HSE06, where we tested it, that leaves an error of about 2 meV per atom in an insulator, and up to 20 in a metal. Where both functionals give a crystal no moments and a gap of over 0.15 eV, and r²SCAN shows that the coarser mesh displaces its structure, that is corrected in the same way.", "caveats": ["In a magnetic alloy or element, HSEsol has several states of the d orbitals, and one of lower symmetry may lie below this one. In our tests in HSE06 one did in four of eight such metals, by 0.04 to 0.21 eV per atom. Opposed spins can themselves lower the symmetry and reach such a state, so the difference between the two orders may be off by as much.", "The hcp Co that was compared keeps the crystal's symmetry. In our tests in HSE06, a state of its d orbitals with lower symmetry lay up to 0.11 eV per atom below that, though still above fcc Co.", "HSEsol keeps HSE06's screening length, which HSE06's authors chose partly by its agreement with 13 solids' measured band gaps."]}, "notes": ["In a magnetic alloy or element, HSEsol has several states of the d orbitals, and one of lower symmetry may lie below this one. In our tests in HSE06 one did in four of eight such metals, by 0.04 to 0.21 eV per atom. Opposed spins can themselves lower the symmetry and reach such a state, so the difference between the two orders may be off by as much.", "HSEsol began from r²SCAN's result, and ran on a coarser k-mesh. Its energy is corrected to the usual mesh by the change that r²SCAN shows between the two, which in a metal leaves it uncertain by 5 to 20 meV per atom.", "The hcp Co that was compared keeps the crystal's symmetry. In our tests in HSE06, a state of its d orbitals with lower symmetry lay up to 0.11 eV per atom below that, though still above fcc Co."], "structure": {"cell": {"a": 5.564}, "sites": [["Co", "8c", 0.25, 0.25, 0.25], ["Fe", "4a", 0, 0, 0], ["Si", "4b", 0.5, 0.5, 0.5]], "relaxed_in": "HSEsol", "starting_structure": "a calculated one from the Materials Project", "before_relaxation": {"space_group": "Fm-3m", "cell": {"a": 5.599}, "sites": [["Co", "8c", 0.25, 0.25, 0.25], ["Fe", "4a", 0, 0, 0], ["Si", "4b", 0.5, 0.5, 0.5]]}}, "values": {"volume_Å3_per_atom": 10.76, "density_g_per_cm3": 7.78, "formation_energy_eV_per_atom": -0.531, "band_gap_eV": 0.0, "magnetic_order": "ferromagnetic", "net_spin_moment_μB_per_formula_unit": 6.0, "largest_atomic_spin_moment_μB": 3.28}, "notes_on_the_results": {"notes": ["Relaxed Co₂FeSi: space group Fm-3m, 4 atoms in the primitive cell, 10.76 Å³ per atom, 7.78 g/cm³", "Neighbours: Co has 4 Si at 2.41 Å, 4 Fe at 2.41 Å and 6 Co at 2.78 Å. Fe has 8 Co at 2.41 Å and 6 Si at 2.78 Å. Si has 8 Co at 2.41 Å and 6 Fe at 2.78 Å. The shortest Fe–Fe distance is 3.93 Å and Si–Si 3.93 Å.", "Formation energy: −0.531 eV per atom, from ferromagnetic fcc Co (space group Fm-3m; HSEsol puts this form 172 meV per atom lower than hcp Co), ferromagnetic bcc Fe (space group Im-3m) and Si (space group Fd-3m).", "Magnetism: ferromagnetic, with a net moment of 6.00 μB per formula unit (μ₀M = 1.624 T). The moments within atomic spheres, whose radii are about 0.4 of each atom's shortest bond and so grow with it, are Co 1.57, Fe 3.28, Si −0.06 μB. r²SCAN searched the magnetic orders from nine collinear starts, and its best with opposed spins was then relaxed in HSEsol too. In HSEsol that lies 246 meV per Co or Fe atom above parallel spins, give or take 27 on these k-meshes. In r²SCAN itself, the best order with opposed spins lies 184 meV per Co or Fe atom above parallel spins.", "r²SCAN had relaxed the crystal to 10.98 Å³ per atom.", "Band gap (HSEsol): none, so it is a metal."]}, "run_times": {"this_calculation": ["r²SCAN single point, 13 runs: from 3 s (4 atoms, 6×6×6 k-mesh, spin-polarised) to 28 s (16 atoms, 490 k-points, spin-polarised) on 4 vCPUs, summing to 2.4 min.", "r²SCAN single point (8 atoms, 1,323 k-points, spin-polarised): 10 s on 16 vCPUs (Intel Xeon).", "r²SCAN relaxation, 5 runs (spin-polarised): from 5 s (4 atoms, 1,024 k-points, 5 steps) to 71 s (16 atoms, 210 k-points, 6 steps) on 4 vCPUs, summing to 2.0 min.", "r²SCAN single point, 3 runs (spin-polarised, light settings): from 20 s (4 atoms, 9×9×9 k-mesh) to 2.6 min (8 atoms, 512 k-points) on 4 vCPUs, summing to 3.3 min.", "HSEsol single point, 6 runs (spin-polarised): from 27 s (4 atoms, 8×8×8 k-mesh) to 3.6 min (8 atoms, 256 k-points) on 16 vCPUs, summing to 10 min.", "HSEsol relaxation, 2 runs (spin-polarised, 4 steps): 5.0 min (4 atoms, 8×8×8 k-mesh) and 6.0 min (8 atoms, 256 k-points) on 16 vCPUs.", "Together these used 6.2 vCPU-hours."]}}